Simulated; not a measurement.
{"material": "amorphous Ge₅₀Se₂₉Te₂₁", "nominal_atomic_percent": {"Ge": 50.0, "Se": 29.0, "Te": 21.0}, "how_its_cells_were_made": "A learned potential (a NEP) cooled 6 melts of about 100 atoms (starting temperature 1200 K) at 0.7 K/ps, under 0.3 GPa, and another, PET-MAD, annealed them. VASP, in r²SCAN+rVV10 without spin, then relaxed each glass's atoms and volume at 0 K. The melts were cooled under a load, which was chosen to bring six trial glasses near their measured densities. So fast a quench leaves more disorder than a real glass has, and the composition may really crystallise or unmix.", "cell": "Number 4 of 6. One cell's values scatter about the glass's.", "atoms_in_the_cell": {"Ge": 50, "Se": 29, "Te": 21}, "structure": {"method": "A learned potential's quench, last relaxed in r²SCAN+rVV10 by our DFT code.", "cubic_cell_side_angstrom": 14.032, "positions_angstrom": {"Ge": [[6.54, 11.29, 8.07], [7.58, 10.91, 4.49], [9.31, 10.07, 6.01], [2.92, 13.42, 12.19], [3.71, 0.88, 9.43], [0.6, 9.87, 3.37], [6.48, 2.55, 7.46], [2.25, 3.33, 12.89], [12.26, 2.89, 2.35], [11.75, 9.39, 0.1], [5.77, 4.72, 12.41], [0.43, 2.62, 11.2], [4.04, 9.17, 11.73], [8.66, 7.35, 12.95], [0.11, 9.46, 6.73], [10.02, 9.28, 9.67], [6.23, 8.58, 10.54], [11.18, 7.15, 4.64], [13.03, 11.72, 8.08], [4.82, 2.28, 5.68], [13.32, 6.17, 13.62], [10.65, 4.91, 10.76], [5.35, 4.33, 1.86], [11.26, 12.53, 3.58], [9.89, 6.87, 8.75], [10.94, 4.67, 0.96], [3.98, 9.94, 4.41], [9.03, 11.06, 8.23], [5.15, 12.73, 9.57], [12.85, 1.14, 10.03], [6.01, 0.07, 0.99], [8.75, 12.95, 3.5], [10.67, 0.13, 10.52], [8.88, 1.86, 12.9], [5.22, 12.77, 13.05], [0.69, 0.64, 4.43], [3.39, 4.21, 5.18], [10.47, 6.89, 2.19], [13.6, 7.85, 10.26], [2.81, 7.02, 13.41], [3.4, 10.64, 1.02], [0.47, 12.08, 1.87], [8.1, 1.12, 4.74], [8.83, 3.62, 4.99], [6.05, 6.83, 4.84], [1.41, 6.39, 7.35], [0.81, 0.58, 1.82], [0.72, 1.37, 7.22], [13.66, 4.67, 8.43], [10.37, 0.23, 0.22]], "Se": [[12.07, 11.85, 1.37], [6.78, 12.98, 11.3], [5.33, 10.3, 13.62], [1.5, 11.06, 5.36], [12.24, 6.89, 8.03], [3.93, 5.8, 3.44], [8.96, 1.76, 10.47], [13.32, 4.77, 10.95], [12.81, 7.66, 1.61], [1.7, 2.95, 9.04], [9.8, 2.71, 2.02], [10.97, 7.15, 11.86], [10.57, 12.68, 12.28], [0.6, 8.08, 12.71], [5.53, 2.53, 9.58], [3.38, 11.24, 10.41], [5.71, 6.26, 0.32], [5.8, 11.8, 5.82], [8.01, 4.33, 7.2], [8.21, 12.85, 1.19], [5.93, 1.5, 3.73], [6.06, 8.94, 8.18], [12.16, 0.67, 4.19], [7.73, 0.55, 7.04], [9.51, 8.86, 1.05], [9.57, 4.23, 12.95], [2.65, 8.78, 2.27], [6.64, 2.14, 13.74], [0.35, 13.43, 9.38]], "Te": [[10.65, 13.14, 8.0], [6.47, 8.96, 3.04], [3.31, 5.32, 11.3], [8.86, 7.51, 6.1], [7.65, 5.22, 3.24], [11.31, 4.48, 5.11], [3.09, 1.25, 0.54], [11.68, 10.21, 4.86], [1.83, 8.53, 8.86], [1.45, 11.44, 13.48], [13.1, 1.47, 0.0], [8.34, 9.8, 11.67], [12.03, 2.5, 7.9], [0.89, 3.42, 5.07], [4.02, 12.28, 2.9], [1.44, 4.88, 0.83], [7.11, 6.13, 10.51], [0.62, 7.29, 5.0], [3.86, 5.53, 7.36], [12.38, 10.32, 10.36], [3.42, 0.37, 6.73]]}}, "density": {"method": "The volume that VASP's r²SCAN+rVV10 gave after the learned potential's quench.", "known_error": "It was about 4% under the measured density in 32 chalcogenide glasses and films.", "g_per_cm3": 5.17}, "thermal_conductivity": {"method": "Calculated by the harmonic theory of Allen and Feldman, in r²SCAN+rVV10 without spin, by our plane-wave PAW DFT code. That relaxed the cell's atoms again at its volume, to 0.003 eV/Å, and found its force constants by perturbation theory, at 300 eV and Γ. They were interpolated to 4×4×4 wavevectors. The long-ranged forces of the Born charges are left out in this cell, where the filled and empty levels at that k-point, which may be a defect's, lie within 0.5 eV, and the levels there are smeared by 0.05 eV. A mode's diffusivity sums its couplings to the others by the heat flux, and we gave that sum's delta function a Gaussian's standard deviation of 0.37 meV, which is four spacings of the lower half of the modes. The modes have Bose–Einstein statistics, and the structure is frozen at every temperature. Anharmonicity, the long free paths of sound waves, any electrons' heat and a film's interfaces are left out.", "known_error": "It usually reads low, and it failed its check on changes. For about 35 chalcogenide glasses and films at room temperature, it gave a median of about 0.75 of the measured value, and 0.6 to 1.15 for eight in ten. Most bulk selenides read about 0.7, as did Ge₂Sb₂Te₅, the best-measured film, while one laboratory's films and two Te-rich glasses mostly read high. It followed the changes among bulk Ge–Ga–Se glasses, but among like tellurides it did worse than assuming none. Other temperatures are unchecked, and many such glasses soften or crystallise below 600 K.", "at_300_k_w_per_m_k": 0.192, "along_x_y_and_z_at_300_k_w_per_m_k": [0.195, 0.199, 0.182], "by_temperature_w_per_m_k": {"100 K": 0.174, "150 K": 0.185, "200 K": 0.189, "250 K": 0.191, "300 K": 0.192, "400 K": 0.193, "500 K": 0.194, "600 K": 0.194}}, "run_times": ["r²SCAN+rVV10 relaxation, perturbation theory and Allen–Feldman sums in our DFT code (100 atoms): 875 s on 16 vCPUs (AMD EPYC)."]}